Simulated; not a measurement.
{"formula": "Tl2GeCl2F4", "space_group": "C2/m", "property": "refractive index and optical absorption", "method": {"name": "r²SCAN+rVV10 by independent particles, moved to HSE06's gap, without excitons, local fields, phonons or spin–orbit coupling", "program": "dft", "known_error": "In our tests on 54 crystals with direct gaps over 1.2 eV, it missed the refractive index measured below the gap by 3% on average, while Abbe numbers were about a quarter too high, and absorption near the edge was often only half the measured."}, "notes": ["If p, d or f levels of Tl form a band edge, spin–orbit coupling mixes them, which can shrink the spread between polarisations.", "The onsets rest on HSE06's gap, which is too narrow in such halides, and leave out excitons, which lower a real edge and so take back part of that error. In our tests on five, that gap lay from 1.5 eV under the measured edge of absorption to 0.3 above it.", "In our tests on five halides of Tl or Pb, HSE06's gap with the coupling was 0.4 to 1.0 eV narrower than the measured one.", "Coordinates of k are in the reciprocal axes of the conventional cell.", "The remaining notes are on the crystal's structure and ground state.", "Without spin–orbit coupling, the gap in r²SCAN+rVV10 of a halide of Tl or Pb is typically about 10% too narrow."], "caution": "Some of these results are doubtful; see the notes after them.", "structure": {"cell": {"a": 10.777, "b": 6.19, "c": 5.154, "beta": 94.98}, "sites": [["Tl", "4i", 0.3554, 0, 0.3108], ["Ge", "2a", 0, 0, 0], ["Cl", "4i", 0.1827, 0, 0.7952], ["F", "8j", 0.0641, 0.2074, 0.216]], "relaxed_in": "r²SCAN+rVV10", "starting_structure": "a calculated one from the Alexandria database"}, "values": {"refractive_index_at_long_wavelengths": 1.87, "electronic_permittivity": 3.49, "refractive_index_at_589_nm": 1.91, "refractive_index_at_589_nm_by_polarisation": {"at 18° from c": 1.9, "along b": 1.91, "at 13° from a": 1.92}, "birefringence_at_long_wavelengths": 0.025, "birefringence_at_589_nm": 0.025, "abbe_number": 30, "onset_of_direct_absorption_at_1_per_μm_eV": 5.18, "onset_above_band_gap_eV": 0.56, "onset_of_direct_absorption_at_10_per_μm_eV": 5.47, "direct_absorption_at_589_nm_per_μm": 0, "efficiency_of_an_ideal_solar_cell_0.5_μm_thick_by_direct_absorption_percent": 0.0}, "ground_state": {"method": "r²SCAN+rVV10", "program": "dft", "energy_above_hull_meV_per_atom": 38, "magnetic_order": "none"}, "notes_on_the_results": {"notes": ["Every transition is moved up by 0.70 eV, which makes the least direct gap 5.17 eV, as in HSE06. The band gap in HSE06 is 4.62 eV, and without phonons nothing is absorbed between the two.", "The transition across r²SCAN+rVV10's least direct gap, at the zone-boundary point k = (0, 0, 0.5), is allowed: its Kane energy 2|p|²/m is 1.40 eV, as a mean over polarisations.", "Some polarisation reaches 1 per μm at 5.17 eV, and at 5.45 eV all of them do, a spread of 0.28 eV. The first polarisation lies at 19° from c and the last along b, 90° apart.", "Up to 12 eV, the mean ε₂, smoothed by 0.1 eV, has peaks of 4.1 at 6.1 eV and 6.6 at 7.2 eV.", "Spin–orbit coupling, which is left out, narrows the least direct gap by 0.26 eV, and may move the onsets by as much."]}, "run_times": {"this_property": ["HSE06 single point with band energies (9 atoms, 30 k-points, bands at 7 k-points): 8 s on 16 vCPUs (AMD EPYC).", "r²SCAN+rVV10 single point with independent-particle optics (9 atoms, 96 k-points, 48-point k-mesh for the optics, 75 bands, k·p interpolation between the k-points): 55 s on 4 vCPUs (Intel Xeon).", "r²SCAN+rVV10 single point with independent-particle optics (9 atoms, 96 k-points, 1 k-point for the optics, 19 empty bands): 27 s on 4 vCPUs (Intel Xeon).", "Together these used 7.6 vCPU-minutes."]}}